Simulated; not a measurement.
{"formula": "KSn4(PO4)3", "space_group": "R3c", "property": "orbital make-up of the electronic states", "method": {"name": "r²SCAN, with Löwdin's projections of the states", "program": "our DFT code", "known_error": "In our tests on 61 crystals, our DFT code and VASP agreed within 0.05 eV on a centre and 1 point on a share nine times in ten, but another choice of orbitals often changes a share by 10 to 60% of itself, and typically moves a centre by 0.1 eV, or by 0.3 for an early metal's d and 0.7 for a metal's p."}, "notes": ["Our DFT code projects the states on free atoms' orbitals, made orthogonal by Löwdin's method, and our own script averages over energy, so counts and shares are approximate.", "A shell's centre is the mean energy of the middle 80% of its filled states, over all its element's atoms, and its marks are the means around their 10% and 90% points. Its count includes its share of the bonds, so a formally empty shell has one too.", "What a shell has below the lowest energy that is counted, as in the 2s bands of N, O and F, is left out, so its count can be short.", "Energies are from the valence-band top, and states are counted down to −12 eV, or −17 for K 3p and Sn 5s. A shell may have gaps between its marks, so its centre is a mean and needn't be a level. Weight in a distant band can pull a mark far out, and the centre too.", "The shares of the highest filled and the lowest empty state are means over any states that are degenerate with them. Those within 0.3 eV can differ, since a flatter band nearby can outweigh that state.", "The rest of the states lies in shells that aren't named, such as most elements' outer s, or in no orbital, as between the atoms. Most metals' empty p shells aren't projected on, so their neighbours' counts and shares take in part of that weight.", "These states are calculated without spin–orbit coupling, which would split Sn 5p.", "The remaining notes are on the crystal's structure and ground state.", "The gap in r²SCAN is typically 20 to 30% too narrow, by our tests."], "values": {"filled_shells": {"K 3p": {"electrons_per_atom": 6.0, "centre_eV": -11.39, "lower_mark_eV": -11.4, "upper_mark_eV": -11.4}, "Sn 5s": {"electrons_per_atom": 1.6, "centre_eV": -3.36, "lower_mark_eV": -8.5, "upper_mark_eV": -0.1}, "Sn 5p": {"electrons_per_atom": 1.1, "centre_eV": -2.96, "lower_mark_eV": -6.9, "upper_mark_eV": -0.2}, "P 3p": {"electrons_per_atom": 1.1, "centre_eV": -5.61, "lower_mark_eV": -7.3, "upper_mark_eV": -3.4}, "O 2p": {"electrons_per_atom": 5.0, "centre_eV": -3.43, "lower_mark_eV": -7.2, "upper_mark_eV": -1.2}}, "shares_within_0.3_eV_of_the_valence_band_top_percent": {"Sn 5s": 40, "O 2p": 39, "Sn 5p": 18, "P 3p": 1, "the rest": 3}, "shares_within_0.3_eV_of_the_conduction_band_bottom_percent": {"Sn 5p": 74, "O 2p": 9, "Sn 5s": 3, "P 3p": 1, "the rest": 13}, "shares_of_the_highest_filled_state_percent": {"O 2p": 43, "Sn 5s": 40, "Sn 5p": 15, "the rest": 3}, "shares_of_the_lowest_empty_state_percent": {"Sn 5p": 76, "O 2p": 8, "P 3p": 2, "Sn 5s": 1, "the rest": 13}}, "structure": {"cell": {"a": 9.829, "c": 24.57}, "sites": [["K", "6a", 0, 0, -0.0007], ["Sn", "6a", 0, 0, 0.1492], ["Sn", "18b", 0.1593, 0.409, 0.453], ["P", "18b", 0.005, 0.4703, 0.2494], ["O", "18b", 0.0114, 0.4681, 0.6932], ["O", "18b", 0.0381, 0.2504, 0.9137], ["O", "18b", 0.1119, 0.3712, 0.1266], ["O", "18b", 0.1673, 0.4907, 0.2634]], "relaxed_in": "r²SCAN", "starting_structure": "a measured one from the Crystallography Open Database"}, "ground_state": {"method": "r²SCAN", "program": "our DFT code", "energy_above_hull_meV_per_atom": 0, "magnetic_order": "none"}, "notes_on_the_results": {"notes": ["The highest energy at which K 3p holds most of the states is −11.30 eV, and the next band begins 1.55 eV above that."]}, "run_times": {"this_property": ["Our DFT code, r²SCAN single point with density of states (40 atoms, 3×3×3 k-mesh, 7×7×7 k-mesh for the density of states): 1.9 min on 16 vCPUs (AMD EPYC)."]}}